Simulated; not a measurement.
{"formula": "C15H17F2NO", "space_group": "P-1", "property": "orbital make-up of the electronic states", "method": {"name": "r²SCAN+rVV10, with Löwdin's projections of the states", "program": "our DFT code", "known_error": "In our tests on 61 crystals, our DFT code and VASP agreed within 0.05 eV on a centre and 1 point on a share nine times in ten, but another choice of orbitals often changes a share by 10 to 60% of itself, and typically moves a centre by 0.1 eV, or by 0.3 for an early metal's d and 0.7 for a metal's p."}, "notes": ["Our DFT code projects the states on free atoms' orbitals, made orthogonal by Löwdin's method, and our own script averages over energy, so counts and shares are approximate.", "A shell's centre is the mean energy of the middle 80% of its filled states, over all its element's atoms, and its marks are the means around their 10% and 90% points. Its count includes its share of the bonds, so a formally empty shell has one too.", "Energies are from the valence-band top, and states are counted down to −12 eV. A shell may have gaps between its marks, so its centre is a mean and needn't be a level. Weight in a distant band can pull a mark far out, and the centre too.", "The shares of the highest filled and the lowest empty state are means over any states that are degenerate with them. Those within 0.3 eV can differ, since a flatter band nearby can outweigh that state.", "The rest of the states lies in shells that aren't named, such as most elements' outer s, or in no orbital, as between the atoms.", "The remaining notes are on the crystal's structure and ground state.", "In a crystal of molecules, the gap in r²SCAN+rVV10 was typically 35 to 45% narrower than by G₀W₀ in our tests."], "caution": "Some of these results are doubtful; see the notes after them.", "values": {"filled_shells": {"C 2p": {"electrons_per_atom": 2.8, "centre_eV": -5.26, "lower_mark_eV": -9.4, "upper_mark_eV": -1.8}, "H 1s": {"electrons_per_atom": 0.7, "centre_eV": -5.91, "lower_mark_eV": -10.0, "upper_mark_eV": -2.5}, "O 2p": {"electrons_per_atom": 4.3, "centre_eV": -3.78, "lower_mark_eV": -7.4, "upper_mark_eV": -1.1}, "N 2p": {"electrons_per_atom": 3.4, "centre_eV": -3.88, "lower_mark_eV": -8.9, "upper_mark_eV": -0.1}, "F 2p": {"electrons_per_atom": 5.3, "centre_eV": -6.58, "lower_mark_eV": -10.3, "upper_mark_eV": -4.1}}, "shares_within_0.3_eV_of_the_valence_band_top_percent": {"N 2p": 59, "C 2p": 18, "H 1s": 15, "O 2p": 1, "the rest": 7}, "shares_within_0.3_eV_of_the_conduction_band_bottom_percent": {"C 2p": 87, "H 1s": 4, "the rest": 9}, "shares_of_the_highest_filled_state_percent": {"N 2p": 60, "C 2p": 19, "H 1s": 14, "O 2p": 1, "the rest": 7}, "shares_of_the_lowest_empty_state_percent": {"C 2p": 90, "H 1s": 2, "the rest": 8}}, "structure": {"cell": {"a": 5.501, "b": 10.303, "c": 11.332, "alpha": 75.88, "beta": 91.13, "gamma": 78.47}, "sites": [["C", "2i", -0.0073, 0.2553, 0.0359], ["C", "2i", 0.0146, 0.7707, 0.7466], ["C", "2i", 0.1066, 0.7924, 0.8539], ["C", "2i", 0.1799, 0.2977, 0.2495], ["C", "2i", 0.1871, 0.3249, 0.0311], ["C", "2i", 0.2718, 0.4572, 0.631], ["C", "2i", 0.2799, 0.3446, 0.1392], ["C", "2i", 0.3004, 0.1543, 0.5965], ["C", "2i", 0.301, 0.3762, 0.9132], ["C", "2i", 0.3642, 0.6006, 0.2934], ["C", "2i", 0.4164, 0.3231, 0.7167], ["C", "2i", 0.4134, 0.9147, 0.2036], ["C", "2i", 0.4697, 0.1891, 0.6807], ["C", "2i", 0.4507, 0.1419, 0.896], ["C", "2i", 0.4551, 0.8252, 0.4456], ["H", "2i", 0.0758, 0.7635, 0.0475], ["H", "2i", 0.0929, 0.8075, 0.661], ["H", "2i", 0.098, 0.5042, 0.6628], ["H", "2i", 0.1903, 0.4762, 0.8634], ["H", "2i", 0.2563, 0.8472, 0.8509], ["H", "2i", 0.257, 0.3139, 0.332], ["H", "2i", 0.2444, 0.4534, 0.5363], ["H", "2i", 0.2242, 0.6346, 0.3528], ["H", "2i", 0.2145, 0.915, 0.1957], ["H", "2i", 0.2723, 0.5938, 0.2094], ["H", "2i", 0.3165, 0.9152, 0.4485], ["H", "2i", 0.3175, 0.0815, 0.9369], ["H", "2i", 0.4183, 0.8582, 0.0298], ["H", "2i", 0.4358, 0.3947, 0.1383], ["H", "2i", 0.4504, 0.7319, 0.5145], ["H", "2i", 0.486, 0.3923, 0.9375], ["H", "2i", 0.4296, 0.019, 0.2016], ["O", "2i", 0.4704, 0.5275, 0.6452], ["N", "2i", 0.3168, 0.2821, 0.8353], ["F", "2i", 0.0899, 0.2458, 0.5431], ["F", "2i", 0.2475, 0.0276, 0.6227]], "relaxed_in": "r²SCAN+rVV10", "starting_structure": "a measured one from the Crystallography Open Database"}, "ground_state": {"method": "r²SCAN+rVV10", "program": "our DFT code", "energy_above_hull_meV_per_atom": 278, "magnetic_order": "none"}, "notes_on_the_results": {"notes": ["What a shell has below the lowest energy that is counted, as in the 2s bands of N, O and F, is left out, so its count can be short. That limit may run through a band here, so the marks and centres of F 2p may depend on it.", "The remaining notes are on the crystal's structure and ground state.", "Its volume ends 8% smaller than in the measured structure from which it began. The calculation leaves out thermal and zero-point expansion."]}, "run_times": {"this_property": ["Our DFT code, r²SCAN+rVV10 single point with density of states (72 atoms, 45 k-points, 330-point k-mesh for the density of states): 2.9 min on 16 vCPUs (Intel Xeon)."]}}